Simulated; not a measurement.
{"formula": "CsTl3Se2", "space_group": "C2/m", "property": "effective masses", "method": {"name": "r²SCAN+rVV10 without spin–orbit coupling or phonons, as the bare bands' conductivity masses, averaged over each edge's carriers at 300 K", "program": "The DFT code and BoltzTraP2 26.3.1", "known_error": "In our tests against HSE06 with spin–orbit coupling, r²SCAN's mean masses were 8% off for the electrons of 12 semiconductors and 13% off for the holes of nine, which were mostly too light."}, "notes": ["A carrier's mass is the harmonic mean over directions.", "The distance to the next band is the least at one k-point, among the states within 0.1 eV of the edge.", "Spin–orbit coupling on its heavy atoms can change the masses markedly.", "Coordinates of k are in the reciprocal axes of the conventional cell.", "The remaining notes are on the crystal's structure and ground state.", "Without spin–orbit coupling, a narrow gap in r²SCAN+rVV10 of a compound of Sb, Te, Hg or Tl can be too wide as well as too narrow."], "values": {"electron_mass_mₑ": 0.41, "electron_masses_by_direction_mₑ": {"at 7° from c": 0.31, "at 7° from the normal to the bc plane": 0.49, "along b": 0.51}, "electron_density_of_states_mass_mₑ": 0.77, "effective_density_of_conduction_states_at_300_K_per_cm3": 1.7e+19, "conduction_bottom_at": "zone-boundary point k = (0.5, 0.5, 0)", "distance_to_the_next_conduction_band_eV": 0.26, "hole_mass_mₑ": 1.0, "hole_masses_by_direction_mₑ": {"along b": 0.74, "at 15° from [101]": 0.86, "at 18° from [10−1]": 2.9}, "hole_density_of_states_mass_mₑ": 1.9, "effective_density_of_valence_states_at_300_K_per_cm3": 6.4e+19, "valence_top_at": "zone-boundary point k = (0, 0, 0.5)", "distance_to_the_next_valence_band_eV": 0.14}, "structure": {"cell": {"a": 19.009, "b": 4.328, "c": 10.511, "beta": 105.28}, "sites": [["Cs", "4i", 0.0964, 0, 0.1481], ["Tl", "4i", 0.0607, 0, 0.658], ["Tl", "4i", 0.2863, 0, 0.1165], ["Tl", "4i", 0.3409, 0, 0.5024], ["Se", "4i", 0.2368, 0, 0.6826], ["Se", "4i", 0.4391, 0, 0.1483]], "relaxed_in": "r²SCAN+rVV10", "starting_structure": "a calculated one from the Alexandria database"}, "ground_state": {"method": "r²SCAN+rVV10", "program": "dft", "energy_above_hull_meV_per_atom": 13, "magnetic_order": "none"}, "run_times": {"this_property": ["r²SCAN+rVV10 single point with band energies, 6 runs (12 atoms, 60 k-points): from 10 s (bands at 43 k-points) to 41 s (bands at 320 k-points) on 16 vCPUs, summing to 2.3 min.", "r²SCAN+rVV10 single point with band energies (12 atoms, 60 k-points, bands at 1 k-point): 18 s on 4 vCPUs (Intel Xeon).", "BoltzTraP2, band interpolation and Boltzmann transport (12 atoms, 4 bands, 826 irreducible k-points): 29 s on 4 vCPUs (AMD EPYC).", "Together these used 39 vCPU-minutes."]}}